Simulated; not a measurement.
{"series": "insertion in a surface bond, as the face changes (reaction: GaCH₃(g) + H* → GaH(CH₃)*; crystal: Si; cover of the other sites: H; at a surface Si atom)", "what_changes": "the face", "about": "These values are gathered from the members' own records, and the series may have further members that aren't given here. A pair of members is compared in the methods that have both. The methods disagree on it if two put it in opposite orders, each by more than any stated margin, and it's otherwise too close to tell if one is within that margin. Signs are counted likewise. A percentage is null where the mean size is within the margin. Agreement between methods doesn't show that they're right.", "quantities": [{"quantity": "the barrier from the lowest earlier minimum on the surface to the saddle, in eV", "methods_and_checks": ["Plane-wave PAW DFT on slabs in VASP 6.6.1, with no zero-point terms. A learned potential proposed the structures, r²SCAN+rVV10 converged them, and any other method is a single point on those. This sort of step hasn't been checked against measurements. Where 17 of our saddles' energies from the gas were set against experiments, mostly for small molecules on silicon and metals, r²SCAN+rVV10 was off by 0.38 eV on average (70% of their mean size), and too low in 16. On the same structures the error was 0.30 eV (55%) in rev-vdW-DF2, 0.28 eV (51%) in RPBE. These checks, and any counts of repeated searches, are from calculations in our DFT code, another code. On our DFT code's structures for 81 cases, VASP's barriers and energies differed from that code's by a mean 0.016 eV in r²SCAN+rVV10 (1.4% of their mean size), by 0.009 eV or less in HSE06-D3(BJ) and RPBE (under 1%), and by 0.031 eV in rev-vdW-DF2 (3%). In the 38 quickest of 64 cases that were repeated whole, r²SCAN+rVV10's values differed by a median 0.013 eV (1%). But three of those searches ended with another path or site, and had values up to fourfold, or 1.5 eV, apart. RPBE has no dispersion term, so can put a state that dispersion binds, as it does a large adsorbed molecule, far too high. The methods' agreement is therefore also counted without it. A value “on a cluster” is a hybrid's on the slab, corrected to the named method on a cluster that is cut from it, and so isn't independent of that hybrid's."], "members": [{"member": "(001)-2×1", "r²SCAN+rVV10": 0.74, "HSE06-D3(BJ)": 0.9, "rev-vdW-DF2": 0.79, "RPBE": 0.8, "ωB97M-V on a cluster": 0.93}, {"member": "(110)", "r²SCAN+rVV10": 0.43, "CCSD(T) on a cluster": 0.77, "HSE06-D3(BJ)": 0.62, "rev-vdW-DF2": 0.55, "RPBE": 0.75, "ωB97M-V on a cluster": 0.82}], "agreement": {"margin": 0.03, "all methods but RPBE and ωB97M-V on a cluster and CCSD(T) on a cluster": {"on_each_member's_sign": {"agree": 2, "disagree": 0}, "on_each_pair's_order": {"agree": 1, "disagree": 0}}, "all methods": {"on_each_member's_sign": {"agree": 2, "disagree": 0}, "on_each_pair's_order": {"agree": 1, "disagree": 0}}, "HSE06-D3(BJ) against r²SCAN+rVV10": {"on_each_member's_sign": {"agree": 2, "disagree": 0}, "on_each_pair's_order": {"agree": 1, "disagree": 0}, "mean_difference": 0.175, "mean_absolute_difference_as_percent_of_the_mean_size": 29.9, "mean_absolute_difference_in_changes_between_members_as_percent_of_their_mean_size": 9.7}, "rev-vdW-DF2 against r²SCAN+rVV10": {"on_each_member's_sign": {"agree": 2, "disagree": 0}, "on_each_pair's_order": {"agree": 1, "disagree": 0}, "mean_difference": 0.085, "mean_absolute_difference_as_percent_of_the_mean_size": 14.5, "mean_absolute_difference_in_changes_between_members_as_percent_of_their_mean_size": 22.6}, "RPBE against r²SCAN+rVV10": {"on_each_member's_sign": {"agree": 2, "disagree": 0}, "on_each_pair's_order": {"agree": 1, "disagree": 0}, "mean_difference": 0.19, "mean_absolute_difference_as_percent_of_the_mean_size": 32.5, "mean_absolute_difference_in_changes_between_members_as_percent_of_their_mean_size": 83.9}, "ωB97M-V on a cluster against r²SCAN+rVV10": {"on_each_member's_sign": {"agree": 2, "disagree": 0}, "on_each_pair's_order": {"agree": 1, "disagree": 0}, "mean_difference": 0.29, "mean_absolute_difference_as_percent_of_the_mean_size": 49.6, "mean_absolute_difference_in_changes_between_members_as_percent_of_their_mean_size": 64.5}}}, {"quantity": "the largest rise on the whole way from the reactants to the products, any desorption included, in eV", "methods_and_checks": ["Plane-wave PAW DFT on slabs in VASP 6.6.1, with no zero-point terms. A learned potential proposed the structures, r²SCAN+rVV10 converged them, and any other method is a single point on those. This sort of step hasn't been checked against measurements. Where 17 of our saddles' energies from the gas were set against experiments, mostly for small molecules on silicon and metals, r²SCAN+rVV10 was off by 0.38 eV on average (70% of their mean size), and too low in 16. On the same structures the error was 0.30 eV (55%) in rev-vdW-DF2, 0.28 eV (51%) in RPBE. These checks, and any counts of repeated searches, are from calculations in our DFT code, another code. On our DFT code's structures for 81 cases, VASP's barriers and energies differed from that code's by a mean 0.016 eV in r²SCAN+rVV10 (1.4% of their mean size), by 0.009 eV or less in HSE06-D3(BJ) and RPBE (under 1%), and by 0.031 eV in rev-vdW-DF2 (3%). In the 38 quickest of 64 cases that were repeated whole, r²SCAN+rVV10's values differed by a median 0.013 eV (1%). But three of those searches ended with another path or site, and had values up to fourfold, or 1.5 eV, apart. RPBE has no dispersion term, so can put a state that dispersion binds, as it does a large adsorbed molecule, far too high. The methods' agreement is therefore also counted without it. A value “on a cluster” is a hybrid's on the slab, corrected to the named method on a cluster that is cut from it, and so isn't independent of that hybrid's."], "members": [{"member": "(001)-2×1", "r²SCAN+rVV10": 0.74, "HSE06-D3(BJ)": 0.9, "rev-vdW-DF2": 0.79, "RPBE": 0.8, "ωB97M-V on a cluster": 0.93}, {"member": "(110)", "r²SCAN+rVV10": 0.43, "CCSD(T) on a cluster": 0.77, "HSE06-D3(BJ)": 0.62, "rev-vdW-DF2": 0.55, "RPBE": 0.89, "ωB97M-V on a cluster": 0.82}], "agreement": {"margin": 0.03, "all methods but RPBE and ωB97M-V on a cluster and CCSD(T) on a cluster": {"on_each_member's_sign": {"agree": 2, "disagree": 0}, "on_each_pair's_order": {"agree": 1, "disagree": 0}}, "all methods": {"on_each_member's_sign": {"agree": 2, "disagree": 0}, "on_each_pair's_order": {"agree": 0, "disagree": 1}}, "HSE06-D3(BJ) against r²SCAN+rVV10": {"on_each_member's_sign": {"agree": 2, "disagree": 0}, "on_each_pair's_order": {"agree": 1, "disagree": 0}, "mean_difference": 0.175, "mean_absolute_difference_as_percent_of_the_mean_size": 29.9, "mean_absolute_difference_in_changes_between_members_as_percent_of_their_mean_size": 9.7}, "rev-vdW-DF2 against r²SCAN+rVV10": {"on_each_member's_sign": {"agree": 2, "disagree": 0}, "on_each_pair's_order": {"agree": 1, "disagree": 0}, "mean_difference": 0.085, "mean_absolute_difference_as_percent_of_the_mean_size": 14.5, "mean_absolute_difference_in_changes_between_members_as_percent_of_their_mean_size": 22.6}, "RPBE against r²SCAN+rVV10": {"on_each_member's_sign": {"agree": 2, "disagree": 0}, "on_each_pair's_order": {"agree": 0, "disagree": 1}, "mean_difference": 0.26, "mean_absolute_difference_as_percent_of_the_mean_size": 44.4, "mean_absolute_difference_in_changes_between_members_as_percent_of_their_mean_size": 129.0}, "ωB97M-V on a cluster against r²SCAN+rVV10": {"on_each_member's_sign": {"agree": 2, "disagree": 0}, "on_each_pair's_order": {"agree": 1, "disagree": 0}, "mean_difference": 0.29, "mean_absolute_difference_as_percent_of_the_mean_size": 49.6, "mean_absolute_difference_in_changes_between_members_as_percent_of_their_mean_size": 64.5}}}, {"quantity": "the saddle's energy from the gas, in eV", "methods_and_checks": ["Plane-wave PAW DFT on slabs in VASP 6.6.1, with no zero-point terms. A learned potential proposed the structures, r²SCAN+rVV10 converged them, and any other method is a single point on those. This sort of step hasn't been checked against measurements. Where 17 of our saddles' energies from the gas were set against experiments, mostly for small molecules on silicon and metals, r²SCAN+rVV10 was off by 0.38 eV on average (70% of their mean size), and too low in 16. On the same structures the error was 0.30 eV (55%) in rev-vdW-DF2, 0.28 eV (51%) in RPBE. These checks, and any counts of repeated searches, are from calculations in our DFT code, another code. On our DFT code's structures for 81 cases, VASP's barriers and energies differed from that code's by a mean 0.016 eV in r²SCAN+rVV10 (1.4% of their mean size), by 0.009 eV or less in HSE06-D3(BJ) and RPBE (under 1%), and by 0.031 eV in rev-vdW-DF2 (3%). In the 38 quickest of 64 cases that were repeated whole, r²SCAN+rVV10's values differed by a median 0.013 eV (1%). But three of those searches ended with another path or site, and had values up to fourfold, or 1.5 eV, apart. RPBE has no dispersion term, so can put a state that dispersion binds, as it does a large adsorbed molecule, far too high. The methods' agreement is therefore also counted without it. A value “on a cluster” is a hybrid's on the slab, corrected to the named method on a cluster that is cut from it, and so isn't independent of that hybrid's."], "members": [{"member": "(001)-2×1", "r²SCAN+rVV10": 0.06, "HSE06-D3(BJ)": 0.09, "rev-vdW-DF2": 0.18, "RPBE": 0.76, "ωB97M-V on a cluster": 0.44}, {"member": "(110)", "r²SCAN+rVV10": 0.1, "CCSD(T) on a cluster": 0.36, "HSE06-D3(BJ)": 0.14, "rev-vdW-DF2": 0.23, "RPBE": 0.89, "ωB97M-V on a cluster": 0.42}], "agreement": {"margin": 0.03, "all methods but RPBE and ωB97M-V on a cluster and CCSD(T) on a cluster": {"on_each_member's_sign": {"agree": 2, "disagree": 0}, "on_each_pair's_order": {"agree": 1, "disagree": 0}}, "all methods": {"on_each_member's_sign": {"agree": 2, "disagree": 0}, "on_each_pair's_order": {"agree": 0, "disagree": 0, "too_close_to_tell": 1}}, "HSE06-D3(BJ) against r²SCAN+rVV10": {"on_each_member's_sign": {"agree": 2, "disagree": 0}, "on_each_pair's_order": {"agree": 1, "disagree": 0}, "mean_difference": 0.035, "mean_absolute_difference_as_percent_of_the_mean_size": 43.8, "mean_absolute_difference_in_changes_between_members_as_percent_of_their_mean_size": 25.0}, "rev-vdW-DF2 against r²SCAN+rVV10": {"on_each_member's_sign": {"agree": 2, "disagree": 0}, "on_each_pair's_order": {"agree": 1, "disagree": 0}, "mean_difference": 0.125, "mean_absolute_difference_as_percent_of_the_mean_size": 156.2, "mean_absolute_difference_in_changes_between_members_as_percent_of_their_mean_size": 25.0}, "RPBE against r²SCAN+rVV10": {"on_each_member's_sign": {"agree": 2, "disagree": 0}, "on_each_pair's_order": {"agree": 1, "disagree": 0}, "mean_difference": 0.745, "mean_absolute_difference_as_percent_of_the_mean_size": 931.2, "mean_absolute_difference_in_changes_between_members_as_percent_of_their_mean_size": 225.0}, "ωB97M-V on a cluster against r²SCAN+rVV10": {"on_each_member's_sign": {"agree": 2, "disagree": 0}, "on_each_pair's_order": {"agree": 0, "disagree": 0, "too_close_to_tell": 1}, "mean_difference": 0.35, "mean_absolute_difference_as_percent_of_the_mean_size": 437.5, "mean_absolute_difference_in_changes_between_members_as_percent_of_their_mean_size": 150.0}}}, {"quantity": "the adsorption energy, in eV", "methods_and_checks": ["Plane-wave PAW DFT on slabs in VASP 6.6.1, with no zero-point terms. A learned potential proposed the structures, r²SCAN+rVV10 converged them, and any other method is a single point on those. This sort of step hasn't been checked against measurements. Where 17 of our saddles' energies from the gas were set against experiments, mostly for small molecules on silicon and metals, r²SCAN+rVV10 was off by 0.38 eV on average (70% of their mean size), and too low in 16. On the same structures the error was 0.30 eV (55%) in rev-vdW-DF2, 0.28 eV (51%) in RPBE. These checks, and any counts of repeated searches, are from calculations in our DFT code, another code. On our DFT code's structures for 81 cases, VASP's barriers and energies differed from that code's by a mean 0.016 eV in r²SCAN+rVV10 (1.4% of their mean size), by 0.009 eV or less in HSE06-D3(BJ) and RPBE (under 1%), and by 0.031 eV in rev-vdW-DF2 (3%). In the 38 quickest of 64 cases that were repeated whole, r²SCAN+rVV10's values differed by a median 0.013 eV (1%). But three of those searches ended with another path or site, and had values up to fourfold, or 1.5 eV, apart. RPBE has no dispersion term, so can put a state that dispersion binds, as it does a large adsorbed molecule, far too high. The methods' agreement is therefore also counted without it. A value “on a cluster” is a hybrid's on the slab, corrected to the named method on a cluster that is cut from it, and so isn't independent of that hybrid's."], "members": [{"member": "(001)-2×1", "r²SCAN+rVV10": -0.68, "HSE06-D3(BJ)": -0.81, "rev-vdW-DF2": -0.6, "RPBE": -0.04, "ωB97M-V on a cluster": -0.48}, {"member": "(110)", "r²SCAN+rVV10": -0.34, "CCSD(T) on a cluster": -0.4, "HSE06-D3(BJ)": -0.49, "rev-vdW-DF2": -0.32, "RPBE": 0.15, "ωB97M-V on a cluster": -0.4}], "agreement": {"margin": 0.03, "all methods but RPBE and ωB97M-V on a cluster and CCSD(T) on a cluster": {"on_each_member's_sign": {"agree": 2, "disagree": 0}, "on_each_pair's_order": {"agree": 1, "disagree": 0}}, "all methods": {"on_each_member's_sign": {"agree": 1, "disagree": 1}, "on_each_pair's_order": {"agree": 1, "disagree": 0}}, "HSE06-D3(BJ) against r²SCAN+rVV10": {"on_each_member's_sign": {"agree": 2, "disagree": 0}, "on_each_pair's_order": {"agree": 1, "disagree": 0}, "mean_difference": -0.14, "mean_absolute_difference_as_percent_of_the_mean_size": 27.5, "mean_absolute_difference_in_changes_between_members_as_percent_of_their_mean_size": 5.9}, "rev-vdW-DF2 against r²SCAN+rVV10": {"on_each_member's_sign": {"agree": 2, "disagree": 0}, "on_each_pair's_order": {"agree": 1, "disagree": 0}, "mean_difference": 0.05, "mean_absolute_difference_as_percent_of_the_mean_size": 9.8, "mean_absolute_difference_in_changes_between_members_as_percent_of_their_mean_size": 17.6}, "RPBE against r²SCAN+rVV10": {"on_each_member's_sign": {"agree": 1, "disagree": 1}, "on_each_pair's_order": {"agree": 1, "disagree": 0}, "mean_difference": 0.565, "mean_absolute_difference_as_percent_of_the_mean_size": 110.8, "mean_absolute_difference_in_changes_between_members_as_percent_of_their_mean_size": 44.1}, "ωB97M-V on a cluster against r²SCAN+rVV10": {"on_each_member's_sign": {"agree": 2, "disagree": 0}, "on_each_pair's_order": {"agree": 1, "disagree": 0}, "mean_difference": 0.07, "mean_absolute_difference_as_percent_of_the_mean_size": 25.5, "mean_absolute_difference_in_changes_between_members_as_percent_of_their_mean_size": 76.5}}}, {"quantity": "the reaction energy, in eV", "methods_and_checks": ["Plane-wave PAW DFT on slabs in VASP 6.6.1, with no zero-point terms. A learned potential proposed the structures, r²SCAN+rVV10 converged them, and any other method is a single point on those. This sort of step hasn't been checked against measurements. Where 17 of our saddles' energies from the gas were set against experiments, mostly for small molecules on silicon and metals, r²SCAN+rVV10 was off by 0.38 eV on average (70% of their mean size), and too low in 16. On the same structures the error was 0.30 eV (55%) in rev-vdW-DF2, 0.28 eV (51%) in RPBE. These checks, and any counts of repeated searches, are from calculations in our DFT code, another code. On our DFT code's structures for 81 cases, VASP's barriers and energies differed from that code's by a mean 0.016 eV in r²SCAN+rVV10 (1.4% of their mean size), by 0.009 eV or less in HSE06-D3(BJ) and RPBE (under 1%), and by 0.031 eV in rev-vdW-DF2 (3%). In the 38 quickest of 64 cases that were repeated whole, r²SCAN+rVV10's values differed by a median 0.013 eV (1%). But three of those searches ended with another path or site, and had values up to fourfold, or 1.5 eV, apart. RPBE has no dispersion term, so can put a state that dispersion binds, as it does a large adsorbed molecule, far too high. The methods' agreement is therefore also counted without it. A value “on a cluster” is a hybrid's on the slab, corrected to the named method on a cluster that is cut from it, and so isn't independent of that hybrid's."], "members": [{"member": "(001)-2×1", "r²SCAN+rVV10": -1.32, "HSE06-D3(BJ)": -1.35, "rev-vdW-DF2": -1.08, "RPBE": -0.7, "ωB97M-V on a cluster": -1.09}, {"member": "(110)", "r²SCAN+rVV10": -1.36, "CCSD(T) on a cluster": -1.19, "HSE06-D3(BJ)": -1.37, "rev-vdW-DF2": -1.09, "RPBE": -0.56, "ωB97M-V on a cluster": -1.16}], "agreement": {"margin": 0.03, "all methods but RPBE and ωB97M-V on a cluster and CCSD(T) on a cluster": {"on_each_member's_sign": {"agree": 2, "disagree": 0}, "on_each_pair's_order": {"agree": 0, "disagree": 0, "too_close_to_tell": 1}}, "all methods": {"on_each_member's_sign": {"agree": 2, "disagree": 0}, "on_each_pair's_order": {"agree": 0, "disagree": 1}}, "HSE06-D3(BJ) against r²SCAN+rVV10": {"on_each_member's_sign": {"agree": 2, "disagree": 0}, "on_each_pair's_order": {"agree": 0, "disagree": 0, "too_close_to_tell": 1}, "mean_difference": -0.02, "mean_absolute_difference_as_percent_of_the_mean_size": 1.5, "mean_absolute_difference_in_changes_between_members_as_percent_of_their_mean_size": 50.0}, "rev-vdW-DF2 against r²SCAN+rVV10": {"on_each_member's_sign": {"agree": 2, "disagree": 0}, "on_each_pair's_order": {"agree": 0, "disagree": 0, "too_close_to_tell": 1}, "mean_difference": 0.255, "mean_absolute_difference_as_percent_of_the_mean_size": 19.0, "mean_absolute_difference_in_changes_between_members_as_percent_of_their_mean_size": 75.0}, "RPBE against r²SCAN+rVV10": {"on_each_member's_sign": {"agree": 2, "disagree": 0}, "on_each_pair's_order": {"agree": 0, "disagree": 1}, "mean_difference": 0.71, "mean_absolute_difference_as_percent_of_the_mean_size": 53.0, "mean_absolute_difference_in_changes_between_members_as_percent_of_their_mean_size": 450.0}, "ωB97M-V on a cluster against r²SCAN+rVV10": {"on_each_member's_sign": {"agree": 2, "disagree": 0}, "on_each_pair's_order": {"agree": 1, "disagree": 0}, "mean_difference": 0.215, "mean_absolute_difference_as_percent_of_the_mean_size": 16.0, "mean_absolute_difference_in_changes_between_members_as_percent_of_their_mean_size": 75.0}}}]}